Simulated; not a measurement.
{"formula": "MnSO4", "space_group": "Pmn2_1", "property": "magnetic ordering temperature, exchange couplings and magnons", "method": {"name": "r²SCAN+U (U = 1.7 eV on Mn) fit to collinear orders' energies, with a classical Monte Carlo", "program": "The DFT code and UppASD 6.0.2", "known_error": "On oxides and fluorides with a U it was mostly too low, and came within a quarter of the measured ordering temperature for 7 of 9 in our first test but only 1 of 11 in a second, where it gave 0.1 to 2 times the measured one, and it was far too high for a ferromagnetic iodide."}, "notes": ["The couplings are from the energies of collinear orders, with the relaxed crystal held. 18 runs were made, in cells of up to 24 atoms. The k-meshes have 32 to 72 points.", "The magnons are from linear spin-wave theory without anisotropy.", "The Curie–Weiss temperature is much rougher than an ordering temperature, and can have the wrong sign where couplings compete.", "A coupling's neighbours are the number of such pairs that an atom of its first site has, on average.", "With the same couplings, quantum spins S would have mean-field and Curie–Weiss temperatures (S + 1)/S times as large as these classical ones.", "With a U the couplings and magnons may still be too strong. Classical spins order too low, which can hide that in the temperature.", "The remaining notes are on the crystal's structure and ground state.", "In our tests on oxides of divalent Mn or Ni, the gap in r²SCAN with a U was mostly too narrow, by up to 1.8 eV.", "r²SCAN+U can choose the wrong magnetic order, or give one to a crystal that really has none."], "structure": {"cell": {"a": 6.218, "b": 4.739, "c": 4.711}, "sites": [["Mn", "2a", 0, 0.099, 0], ["S", "2a", 0, 0.6669, 0.4481], ["O", "2a", 0, 0.3694, 0.3668], ["O", "2a", 0, 0.6967, 0.7582], ["O", "4b", 0.1899, 0.8155, 0.3218]], "relaxed_in": "r²SCAN+U (U = 1.7 eV on Mn)", "starting_structure": "a calculated one from the Open Quantum Materials Database"}, "values": {"neel_temperature_K": 19, "mean_field_temperature_K": 28, "curie_weiss_temperature_K": -39, "model_keeps_the_order": true, "magnon_bandwidth_meV": 3.0, "fastest_magnon_speed_km_per_s": 1.3, "slowest_magnon_speed_km_per_s": 0.96, "mean_spins_with_what_they_induce_μB": {"Mn": 5.0}, "chief_couplings": [{"pair": "Mn–Mn", "distance_Å": 4.01, "neighbours": 4, "spins": "opposed", "J_meV": -1.65}, {"pair": "Mn–Mn", "distance_Å": 4.71, "neighbours": 2, "spins": "parallel", "J_meV": -0.26}, {"pair": "Mn–Mn", "distance_Å": 4.74, "neighbours": 2, "spins": "opposed", "J_meV": -0.42}, {"pair": "Mn–Mn", "distance_Å": 5.45, "neighbours": 4, "spins": "parallel", "J_meV": -0.02}, {"pair": "Mn–Mn", "distance_Å": 6.22, "neighbours": 2, "spins": "parallel", "J_meV": -0.44}, {"pair": "Mn–Mn", "distance_Å": 6.68, "neighbours": 2, "spins": "opposed", "J_meV": -0.59}]}, "measured": ["Measured on MnSO4 (Cmcm): Curie-Weiss temperature -24 K (magnetic susceptibility).", "Measured on MnSO4 (Cmcm): Curie-Weiss temperature -24 K (anhydrous, Curie-Weiss fit to susceptibility).", "Measured on MnSO4 (Cmcm): Néel temperature 11.5 K (by magnetic susceptibility, on a powder).", "Measured on MnSO4 (orthorhombic, Cmcm): Néel temperature 11 K.", "Measured on MnSO4 (α): Néel temperature 11.5 K (susceptibility and heat capacity)."], "ground_state": {"method": "r²SCAN+U", "program": "dft", "energy_above_hull_meV_per_atom": 11, "magnetic_order": "antiferromagnetic"}, "notes_on_the_results": {"notes": ["They are fitted to E = −Σ J e·e over pairs of unit vectors, so a positive J favours parallel spins. There are 7 couplings, out to 7.8 Å, which take in those of longer bonds. Of the couplings, 1 is too small to tell from none, and taken as none. The fit has no separate term for 3 bonds within that reach, the shortest at 6.68 Å, so their couplings are either missing or taken in by others. The fit misses the energies by 0.01 meV per spin, where those energies span 8.6 meV per spin.", "All of one atom's couplings add up to: Mn +7.14 meV. In such a sum each counts as positive where it favours this order. In the model, parallel spins lie 8.6 meV per spin above this order, with the structure held.", "In the model this order is stable against every small turn, so no spiral, canting or other order lies lower.", "The remaining notes are on the crystal's structure and ground state.", "The crystal lies 11 meV per atom above another structure of this formula, a measured one (COD 1538523) in space group Cmcm."]}, "run_times": {"this_property": ["r²SCAN+U single point, 18 runs (spin-polarised): from 12 s (12 atoms, 72 k-points) to 30 s (24 atoms, 32 k-points) on 4 vCPUs (Intel Xeon), summing to 6.0 min.", "UppASD, classical Heisenberg Monte Carlo temperature scan with the model's ground state and spin waves (4 spins and 32 couplings per cell, supercells of some thousands of spins): 16 s on 16 vCPUs (Intel Xeon).", "Together these used 28 vCPU-minutes."]}}